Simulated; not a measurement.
{"formula": "YPSe3S", "space_group": "P-1", "property": "point defect", "of": {"defect": "Mg on Y's site"}, "method": {"name": "DD-RSH-CAM supercell at one k-point, with the atoms held where r²SCAN+rVV10 left them after a search in PBEsol, and corrected for its size", "program": "VASP 6.6.1, with our DFT code for the band gap and the permittivities, and pydefect 0.10.1 for the correction", "known_error": "Four deep acceptors' levels were 0.4 to 1.2 eV deeper than measured."}, "notes": ["Charges from +3 to −1 were calculated, in a supercell of 48 atoms whose images lie 11.0 Å apart. There, at one mean-value k-point, away from Γ, VASP relaxed 18 defect structures with PBEsol, and then, with r²SCAN+rVV10, the best at each charge that the defect held. A relaxation stops, often at its first step in the second functional, once it is predicted to gain under 4 meV more in the first or 8 meV in the second, and that gain is counted. One that runs out of steps may have up to 50 meV left. The size correction (after Kumagai and Oba) uses a static permittivity of 5.5 to 10.8 by axis.", "VASP then ran DD-RSH-CAM on four of the defect's structures and on the perfect cell, with the atoms held. Those are the states that were stable in r²SCAN or might become so, and the hybrid hasn't tested any other charge. The valence-band top is the perfect cell's highest level, moved by r²SCAN's step from its k-point to the true top, and the gap of 2.6 eV is DD-RSH-CAM's by our DFT code. DD-RSH-CAM's share of exact exchange falls from 100% at short range to 18% at long range, which is the inverse of the crystal's electronic permittivity, and is half way between at 0.4 Å.", "This Mg has no valence electron left to give once the defect's charge is −1, so at +3 the further holes are on the host's atoms. Only the nearest neighbours are listed, so longer bonds may be left out.", "The remaining notes are on the crystal's structure and ground state.", "The gap in r²SCAN+rVV10 is typically 20 to 30% too narrow, by our tests."], "caution": "Some of these results are doubtful; see the notes after them.", "structure": {"cell": {"a": 6.664, "b": 6.819, "c": 7.162, "alpha": 84.92, "beta": 88.39, "gamma": 80.21}, "sites": [["Y", "2i", 0.2122, 0.1963, 0.0662], ["P", "2i", 0.3076, 0.7704, 0.7986], ["Se", "2i", 0.0753, 0.0421, 0.7341], ["Se", "2i", 0.1225, 0.533, 0.7679], ["Se", "2i", 0.4276, 0.2614, 0.3846], ["S", "2i", 0.3949, 0.7772, 0.0727]], "relaxed_in": "r²SCAN+rVV10", "starting_structure": "a calculated one from the Open Quantum Materials Database"}, "values": {"host_band_gap_eV": 2.59, "stable_charges": null, "transition_levels": [{"charges": "+3/0", "above_valence_band_eV": null, "below_conduction_band_eV": null}, {"charges": "0/-1", "above_valence_band_eV": 0.92, "below_conduction_band_eV": 1.68}]}, "ground_state": {"method": "r²SCAN+rVV10", "program": "our DFT code", "energy_above_hull_meV_per_atom": 15, "magnetic_order": "none"}, "notes_on_the_results": {"notes": ["As the Fermi level rises through the gap, the defect's charge seems to go from +3 to 0, then −1. (+3/0) isn't settled: at a charge of +2, no state was found that holds its electron, but with a calculated band mass of 0.72 free-electron masses that would be bound too tightly for a hydrogen-like model. The charge of 0 may not be stable at all, since the state at a charge of +1 may lie lower. (0/−1) lies 0.92 eV above the valence-band top and 1.68 eV below the conduction-band bottom.", "Counting from the valence-band top, the study from r²SCAN+rVV10's energies, in HSE06's gap of 2.1 eV, has (0/−1) at 0.86 eV. That puts (0/−1) 1.29 eV below HSE06's conduction-band bottom. That study's energy at a charge of 0 isn't plain r²SCAN's, whose self-interaction tends to spread a carrier. The trapped hole's energy is taken from its orbital, as calculated in the same structure without that carrier.", "At a charge of −1, it has 5 Se at 2.62 to 3.18 Å, 2 S at 2.80 to 2.86 Å and 1 P at 3.30 Å, where Y had 2 S at 2.80 to 2.91 Å, 5 Se at 2.83 to 2.99 Å and 1 P at 3.42 Å. At a charge of 0, with one unpaired electron and 77% of the atoms' spin on two Se, it has 2 S at 2.59 to 2.65 Å, 4 Se at 2.64 to 2.87 Å and 1 P at 3.17 Å, where Y had 2 S at 2.80 to 2.91 Å, 5 Se at 2.83 to 2.99 Å and 1 P at 3.42 Å (of which 1 Se is now 3.73 Å away), and lies 0.5 Å off the site, and one Se atom has moved 0.7 Å towards the defect's site. At a charge of +3, it has 1 S at 2.56 Å and 3 Se at 2.65 to 2.71 Å, where Y had 2 S at 2.80 to 2.91 Å, 5 Se at 2.83 to 2.99 Å and 1 P at 3.42 Å (of which 1 P is now 3.70 Å away, 2 Se are now 3.40 to 3.51 Å away and 1 S is now 3.39 Å away), and lies 0.3 Å off the site, and 3 Se atoms have moved 0.7 to 0.9 Å off their sites, and two Se have formed a bond of 2.43 Å.", "With self-interaction taken out, the study in r²SCAN traps a hole 0.86 eV from the valence-band top, at a charge of 0. Methods can differ by half an eV or more on such a carrier, even on one structure.", "At a charge of +3 at least one starting structure didn't settle, or rearranged the whole cell, and is left out.", "These further numbers aren't settled. By DD-RSH-CAM's own states, at +3, 0 and −1, (+3/0) lies 0.25 eV above the valence-band top.", "No starting structure put a second hole into the first one's distortion, so a state with two may lie lower than any here, which would deepen its level or add one.", "The remaining notes are on the crystal's structure and ground state.", "Another structure of this formula, one from OQMD in space group P-1 too but with its atoms arranged differently, lies 13 meV per atom below the crystal."]}, "run_times": {"this_property": ["Our DFT code, r²SCAN DFPT permittivity and Born charges with their ground state (12 atoms, 48 k-points, further k-points of its own for the field's response): 37 s on 16 vCPUs (AMD EPYC).", "Our DFT code, RPA@r²SCAN dielectric matrix at one q-point with its ground state (12 atoms, 2 k-points, 1,332 empty bands, 150 eV screening cutoff): 29 s on 16 vCPUs (AMD EPYC).", "Our DFT code, DD-RSH-CAM single point (12 atoms, 36 k-points): 2.9 min on 16 vCPUs (AMD EPYC).", "Our DFT code, DD-RSH-CAM's screened stand-in single point with band energies (12 atoms, 36 k-points, bands at 5 k-points): 5.9 min on 16 vCPUs (Intel Xeon).", "Our DFT code, r²SCAN single point (12 atoms, 36 k-points): 11 s on 4 vCPUs (AMD EPYC).", "Our DFT code, r²SCAN single point (12 atoms, 140 k-points): 12 s on 16 vCPUs (AMD EPYC).", "Our DFT code, r²SCAN single point with band energies, 2 runs (12 atoms, 36 k-points): 9 s (bands at 66 k-points) and 17 s (bands at 126 k-points) on 16 vCPUs (AMD EPYC).", "Our DFT code, r²SCAN single point with band energies, 3 runs (12 atoms): from 16 s (60 k-points, bands at 4 k-points) to 18 s (36 k-points, bands at 15 k-points) on 4 vCPUs (AMD EPYC), summing to 51 s.", "Our DFT code, HSE06 single point with band energies (12 atoms, 36 k-points, bands at 5 k-points): 3.5 min on 16 vCPUs (AMD EPYC).", "Our DFT code, r²SCAN DFPT Γ-point phonons, permittivity and Born charges with their ground state (12 atoms, 48 k-points, further k-points of its own for the field's response): 71 s on 16 vCPUs (Intel Xeon).", "pydefect, finite-size charge corrections, 30 runs: 2 to 5 s each on 4 vCPUs, summing to 89 s.", "Its runs, timed or not, include those on the perfect crystal, and the semilocal search for the defect's structures."]}}